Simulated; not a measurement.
{"formula": "YAlO3", "space_group": "Imma", "property": "relaxed structure and formation energy", "method": {"name": "r²SCAN", "program": "dft", "known_error": "On oxides and halides in our tests, it missed measured formation enthalpies by 0.07 eV per atom and volumes by 1% on average. Its competing phases and elements may have used one too. Put on one zero, their energies agreed within 0.13 meV per atom in nine of ten, but about one magnetic run in fifty ended in another state."}, "notes": ["The hull is built from a list of measured and predicted phases of these elements, in the same method. Most of those were relaxed by a learned potential and then loosely by DFT, which in a few left the potential's cell as it was.", "In our tests the cohesive energies of 22 transition metals missed by 0.4 eV per atom on average, and a compound carries its elements' errors in proportion.", "A label such as O1 counts that element's sites, in the structure's order.", "The formation energy is relative to hcp Y (ferromagnetic in r²SCAN, unlike the real metal; the moments lower that metal by about 40 meV per Y atom), fcc Al and O₂ molecules.", "The gap in r²SCAN is typically 20 to 30% too narrow, by our tests."], "caution": "Some of these results are doubtful; see the notes after them.", "values": {"formation_energy_eV_per_atom": -3.613, "energy_above_hull_meV_per_atom": 25, "cohesive_energy_eV_per_atom": 6.86, "band_gap_eV": 4.95, "gap_is_direct": true, "least_direct_gap_eV": 4.95, "density_g_per_cm3": 5.38, "volume_Å3_per_atom": 10.12, "magnetic_order": "none", "dimensions_of_bonding": 3, "is_polar": false, "nearest_neighbours_Å": {"Al–O": 1.88, "Y–O": 2.23}, "neighbours": {"Y": "11 O (5 at 2.23 to 2.34 and 6 at 2.65 to 2.91 Å) [1 more O at 3.01 Å]", "Al": "6 O (4 at 1.88 and 2 at 1.91 Å) [AlO₆ octahedron]", "O1": "2 Al at 1.91 Å (152° apart) and 3 Y (1 at 2.23 and 2 at 2.65 Å)", "O2": "2 Al at 1.88 Å (158° apart) and 4 Y (2 at 2.34 and 2 at 2.91 Å)"}, "shortest_distances_of_other_pairs_Å": {"Y–Al": 3.16, "Y–Y": 3.6, "Al–Al": 3.69}, "lowest_mixture_of_other_formulas": [{"formula": "Y3Al5O12", "space_group": "Ia-3d", "share_of_atoms": 0.8, "formation_energy_eV_per_atom": -3.578, "structure_is_from": "the Materials Project"}, {"formula": "Y2O3", "space_group": "Ia-3", "share_of_atoms": 0.2, "formation_energy_eV_per_atom": -3.871, "structure_is_from": "the Materials Project"}], "energy_above_that_mixture_meV_per_atom": 23}, "measured": ["Measured on YAlO3 (Pnma): density 5.37 g/cm³ (298 K, Ce-activated).", "Measured on YAlO3 (perovskite, Pnma): density 5.37 g/cm³ (single crystal).", "Measured on YAlO3 (orthorhombic perovskite, Pnma): density 5.35 g/cm³.", "Measured on YAlO3 (perovskite, Pnma): formation enthalpy -1813.4 kJ/mol (298 K).", "Measured on YAlO3 (P63/mmc): volume 12.34 Å³/atom (diffraction)."], "structure": {"cell": {"a": 5.203, "b": 7.416, "c": 5.243}, "sites": [["Y", "4e", 0, 0.25, 0.487], ["Al", "4a", 0, 0, 0], ["O", "4e", 0, 0.25, 0.9121], ["O", "8g", 0.25, 0.0483, 0.25]], "relaxed_in": "r²SCAN", "before_relaxation": {"source": "a guess, made by putting other elements into another crystal's structure, and relaxing or resizing it with learned potentials", "space_group": "Imma", "cell": {"a": 5.212, "b": 7.419, "c": 5.24}, "sites": [["Y", "4e", 0, 0.25, 0.4862], ["Al", "4a", 0, 0, 0], ["O", "4e", 0, 0.25, 0.9121], ["O", "8g", 0.25, 0.0481, 0.25]]}}, "notes_on_the_results": {"notes": ["A learned potential took the relaxation's first steps, and DFT finished it. Its relaxation looked for no distortion of lower symmetry, except any that an order of spins or orbitals brings. A separate calculation of its harmonic phonons, in the same method, gave an imaginary mode. That may mean that the crystal would distort at 0 K. These values are for the structure as given.", "Through its 11 O, Y shares faces with 4 Y and 6 Al, edges with 2 Y and 2 Al, and corners with 10 Y. Through its 6 O, Al shares faces with 6 Y, edges with 2 Y, and corners with 6 Al (Al–O–Al 152 to 158°).", "The crystal lies 25 meV per atom above another structure of this formula, one from the Materials Project in space group Pnma. That structure has a formation energy of −3.638 eV per atom and 10.2 Å³ per atom, and is listed with 20 atoms in its primitive cell. On its own mesh of k-points, that structure's gap is 6.3 eV in r²SCAN. The Materials Project or the COD lists a sample in that space group.", "The relaxed crystal is itself among the listed phases, one built by analogy with a form of LaAlO₃.", "No moments survive from a start with parallel spins.", "The band gap is direct, at Γ."]}, "run_times": {"relaxation_and_ground_state": ["The learned potential PET-MAD, first guess at the structure, which DFT may not use (10 atoms): 12 s on 4 vCPUs (AMD EPYC).", "r²SCAN single point, 2 runs (10 atoms): 7 s (108 k-points, spin-polarised) and 7 s (7×7×7 k-mesh) on 4 vCPUs (AMD EPYC).", "r²SCAN relaxation (10 atoms, 108 k-points, 5 steps): 7 s on 4 vCPUs (AMD EPYC).", "r²SCAN single point with band energies, 2 runs (10 atoms, 108 k-points): 6 s (bands at 4 k-points) and 10 s (bands at 95 k-points) on 4 vCPUs (AMD EPYC).", "Together these used 3.3 vCPU-minutes."]}}